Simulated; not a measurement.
{"formula": "MgAlON", "space_group": "Pca2_1", "property": "vacancy", "of": {"defect": "Mg vacancy", "charge": 0}, "method": {"name": "r²SCAN supercell, relaxed in a fixed cell", "program": "dft", "known_error": "In 25 pure metals the vacancy's energy was 0.3 eV from the measured one on average and up to 1.1 eV off, and five vacancies other than O's in compounds with a gap were 0.2 to 1.1 eV too low; no alloy or metallic compound was checked, and of magnetic compounds only two oxides, whose O vacancies were 0.3 and 0.9 eV too high."}, "notes": ["It is in a supercell of 128 atoms that repeats every 12.0 Å.", "In the compound the chemical potential of Mg is at most its element's, and wherever it is lower, the vacancy costs less by as much.", "Only the neutral defect was calculated, though in a crystal with a gap a charged one may cost less.", "The remaining notes are on the crystal's structure and ground state.", "The gap in r²SCAN is typically 20 to 30% too narrow, by our tests."], "caution": "Some of these results are doubtful; see the notes after them.", "structure": {"cell": {"a": 5.525, "b": 6.355, "c": 5.062}, "sites": [["Mg", "4a", 0.0829, 0.1343, 0], ["Al", "4a", 0.0867, 0.6143, 0.0067], ["O", "4a", 0.067, 0.1382, 0.6016], ["N", "4a", 0.0975, 0.6105, 0.6374]], "relaxed_in": "r²SCAN", "starting_structure": "a calculated one from the Open Quantum Materials Database"}, "values": {"formation_energy_with_its_atom_put_in_its_element_eV": 6.67, "the_same_with_no_atom_moved_eV": 8.06, "element_as": "hcp Mg (space group P6_3/mmc)", "change_of_net_moment_muB": null}, "ground_state": {"method": "r²SCAN", "program": "dft", "energy_above_hull_meV_per_atom": 85, "magnetic_order": "none"}, "notes_on_the_results": {"notes": ["Relaxing moves the nearest atoms: 3 O by 0.13 to 0.44 Å outwards; 1 N by 0.22 Å outwards. The only distance that shortens by 0.4 Å or more, to under 3.6 Å, is Mg–O, from 3.05 to 2.36 Å.", "It has a moment of 0.46 μB. This cell's electrons don't divide between the spins in whole numbers, as a lone defect's would, so its moment is unsure. The crystal's gap in r²SCAN is 3.57 eV, and the vacancy leaves 1.0 empty states in it, about 1.3 eV above the valence band, and 1.0 holes in the valence band or near it. Electrons or holes crowd the band of so small a cell, and an estimate of that, 0.05 eV, has been taken off the energy.", "Many real oxides, nitrides and halides trap a hole on one or two anions beside a cation's vacancy, and a functional without exact exchange tends to spread it. So such a vacancy's empty levels may lie much deeper in the gap, and nothing here shows that it is a shallow acceptor.", "A learned potential (PET-OMat) gave DFT its first guess, and found no other low minimum by pushing the atoms around this vacancy. From the undistorted crystal, DFT reached the same energy. Four further starting structures for DFT had a new bond between two of the vacancy's anions. Those gave no clearly lower form. Also relaxed: the same site from a starting structure with bonded anions, 4.42 eV higher (its largest move is O's 1.29 Å, its shortest new contact is O–O at 1.53 Å and its highest filled level lies about 0.9 eV above the valence band)."]}, "run_times": {"this_property": ["The learned potential PET-OMat, relaxations of a supercell with a vacancy (127 atoms, 1 defect position): 59 s on 16 vCPUs (AMD EPYC).", "r²SCAN relaxation in a fixed cell, 12 runs (4 k-points): from 40 s to 1.8 min (both of those: 127 atoms, 10 steps) on 16 vCPUs, summing to 14 min.", "r²SCAN single point, 14 runs (127 atoms, spin-polarised): from 24 s (4 k-points) to 4.2 min (16 k-points) on 16 vCPUs, summing to 18 min.", "r²SCAN single point, 2 runs (16 atoms): 12 s (32 k-points) and 23 s (128 k-points) on 4 vCPUs (Intel Xeon).", "Together these used 8.8 vCPU-hours.", "Its runs, timed or not, include those on the perfect crystal, but not any shared ones behind its element's energy."]}}